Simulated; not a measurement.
{"formula": "Sc6Cu5Zn", "space_group": "Cmmm", "property": "electric field gradients and quadrupole couplings", "method": {"name": "r²SCAN", "program": "dft", "known_error": "In our tests on 74 crystals, 83 quadrupole couplings of various elements lay typically 10% from the measured ones, and within 25% four times in five, though small ones can be far off."}, "notes": ["The gradients are for atoms at rest. Vzz is the tensor's principal value of largest size. A coupling is the size of eQVzz/h, for the isotope's tabulated quadrupole moment Q (Stone, IAEA, INDC(NDS)-0833, 2021). A site's number counts its element's sites in the structure's order."], "caution": "Some of these results are doubtful; see the notes after them.", "values": {"sites": {"Sc1": {"Vzz_1e21_V_per_m2": null}, "Sc2": {"Vzz_1e21_V_per_m2": 0.22, "asymmetry": 0.21, "isotope": "45Sc", "quadrupole_coupling_size_MHz": 1.18, "highest_NQR_line_MHz": 0.251}, "Cu1": {"Vzz_1e21_V_per_m2": 0.71, "asymmetry": 0.15, "Vzz_axis": "along a", "isotope": "63Cu", "quadrupole_coupling_size_MHz": 3.78, "highest_NQR_line_MHz": 1.9}, "Cu2": {"Vzz_1e21_V_per_m2": -0.32, "asymmetry": 0.01, "Vzz_axis": "along a", "isotope": "63Cu", "quadrupole_coupling_size_MHz": 1.7, "highest_NQR_line_MHz": 0.85}, "Cu3": {"Vzz_1e21_V_per_m2": 0.14, "asymmetry": 0.87, "Vzz_axis": "along b", "isotope": "63Cu", "quadrupole_coupling_size_MHz": 0.768, "highest_NQR_line_MHz": 0.43}, "Zn": {"Vzz_1e21_V_per_m2": 0.53, "asymmetry": 0.88, "isotope": "67Zn", "quadrupole_coupling_size_MHz": 1.56, "highest_NQR_line_MHz": 0.421}}}, "structure": {"cell": {"a": 4.601, "b": 13.808, "c": 6.499}, "sites": [["Sc", "4k", 0, 0, 0.2447], ["Sc", "8n", 0, 0.3311, 0.2482], ["Cu", "2b", 0.5, 0, 0], ["Cu", "4i", 0, 0.1664, 0], ["Cu", "4j", 0, 0.162, 0.5], ["Zn", "2c", 0.5, 0, 0.5]], "relaxed_in": "r²SCAN", "starting_structure": "a calculated one from the Alexandria database"}, "ground_state": {"method": "r²SCAN", "program": "dft", "energy_above_hull_meV_per_atom": 3, "magnetic_order": "none"}, "notes_on_the_results": {"notes": ["In 10²¹ V/m², Vzz comes out as −0.17 (asymmetry 0.75) at Sc1. That isn't given as a value, since it changes much with the k-points.", "By Löwdin's projections, Cu1's d orbitals hold 9.69 electrons, and dxy + dx²−y² − (dxz + dyz)/2 − dz² is 0.00, with z along the axis of Vzz; Cu2's d orbitals hold 9.68 electrons, and dxy + dx²−y² − (dxz + dyz)/2 − dz² is 0.00, with z along the axis of Vzz; Cu3's d orbitals hold 9.69 electrons, and dxy + dx²−y² − (dxz + dyz)/2 − dz² is 0.00, with z along the axis of Vzz. These counts move charge from anions to cations, so they compare only between sites with like neighbours, and to about 0.03 electron. A positive imbalance makes Vzz more positive, but uneven p orbitals, which aren't counted, often outweigh it.", "At Sc2 and Zn, a coarser mesh of k-points may change the gradient by up to a quarter, or by 0.04 × 10²¹ V/m² where it is small.", "Where the asymmetry is near 1, Vzz's sign and axis say little."]}, "run_times": {"this_property": ["r²SCAN single point with electric field gradients (12 atoms, 900 k-points): 27 s on 16 vCPUs (AMD EPYC).", "r²SCAN single point with electric field gradients (12 atoms, 432 k-points): 46 s on 4 vCPUs (AMD EPYC).", "r²SCAN single point (12 atoms, 432 k-points): 64 s on 4 vCPUs (AMD EPYC).", "Together these used 15 vCPU-minutes."]}}